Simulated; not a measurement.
{"formula": "CaLu2O4", "space_group": "Fd-3m", "property": "electronic permittivity and Born charges", "method": {"name": "HSE06 perturbation theory, with the ions held, on the structure from r²SCAN", "program": "dft", "known_error": "In our tests of HSE06 on 19 crystals without moments, the electronic permittivity was typically 2% from the measured one, and at worst 35% too low."}, "notes": ["The indices and the reflectance, at normal incidence, hold well below the gap and above the vibrations, and the polarisability is by Clausius and Mossotti's relation.", "Tensors have x along a and y in the plane of a and b, and a Born tensor is that of the atom at its site's listed position, with a row for each direction of the field.", "The structure's stability wasn't tested in HSE06.", "The remaining notes are on the crystal's structure and ground state.", "The gap in r²SCAN is typically 20 to 30% too narrow, by our tests."], "structure": {"origin_choice": 2, "cell": {"a": 9.426}, "sites": [["Ca", "8a", 0.125, 0.125, 0.125], ["Lu", "16d", 0.5, 0.5, 0.5], ["O", "32e", 0.2638, 0.2638, 0.2638]], "relaxed_in": "r²SCAN", "starting_structure": "a calculated one from the Open Quantum Materials Database"}, "values": {"electronic_permittivity": 3.34, "refractive_index": 1.83, "principal_refractive_indices": [1.828, 1.828, 1.828], "birefringence": 0.0, "reflectance_below_the_gap": 0.086, "electronic_polarisability_Å3_per_formula_unit": 11.0, "electronic_permittivity_tensor": [[3.34, 0, 0], [0, 3.34, 0], [0, 0, 3.34]], "born_charges_e": [{"site": "Ca", "mean": 2.42}, {"site": "Lu", "mean": 3.48, "tensor": [[3.48, 0.56, 0.56], [0.56, 3.48, 0.56], [0.56, 0.56, 3.48]]}, {"site": "O", "mean": -2.35, "tensor": [[-2.35, 0.03, 0.03], [0.03, -2.35, 0.03], [0.03, 0.03, -2.35]]}]}, "ground_state": {"method": "r²SCAN", "program": "dft", "energy_above_hull_meV_per_atom": 36, "magnetic_order": "none"}, "run_times": {"this_property": ["HSE06 single point (14 atoms, 16 k-points): 12 s on 16 vCPUs (AMD EPYC).", "HSE06 DFPT permittivity and Born charges with their ground state (14 atoms, 16 k-points): 75 s on 16 vCPUs (AMD EPYC).", "Together these used 23 vCPU-minutes."]}}